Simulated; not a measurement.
{"material": "amorphous Al₅₈Hf₃₇Ti₅ oxide", "family": "amorphous high-κ oxides", "design": {"base": "Al", "second": "Hf", "second_percent": 37, "third": "Ti", "third_percent": 5, "fourth": null, "fourth_percent": 0, "nitrogen": 0}, "nominal_atomic_percent": {"Al": 21.4, "Hf": 13.65, "O": 63.1, "Ti": 1.85}, "method": "One cell of this glass, which learned potentials quenched from the melt and DFT then relaxed. One cell's values scatter about the glass's. Springs kept the hot anions from pairing. So fast a quench leaves more disorder than a real glass has, and the composition may really crystallise or unmix. VASP then calculated the cells in r²SCAN+rVV10 at one k-point, without spin. A cell counts as relaxed if no force is over 0.15 eV/Å. A learned potential proposes how the ions follow a strain or a field, and directions in which it slides are pinned. That can leave one cell's modulus a fifth too high. The moduli are Voigt's averages, an upper bound. Neighbours are counted within 1.32 times the cation's usual distance to its three nearest anions, and their means are over the cations. The mean bond length averages each kind of bond's median. The formation energy is from the elements' crystals and molecules, whose runs had their own cutoff and k-meshes, with no correction. The electrons' responses are plain r²SCAN's. The spectrum is of independent electrons on a finer mesh, with the empty bands raised by HSE06's shift. Tauc's line is fitted where α is 30,000 to 200,000 per cm, and no gap is given where it ends well below the cells' lowest transitions. The index is at 633 nm, from ε∞ in a finite field, with that spectrum's dispersion.", "check_against_measurements": {"summary": "Against measurements on dense films and bulk glasses of oxides and oxynitrides, this method's mean error, and its root-mean-square error in a change, were: density 1% low and 5% (45 cases); Young's modulus 18% low and 21% (29 cases); index 1% high and 3% (34 cases); dielectric constant κ 3% low and 37% (76 cases); Tauc gap 13% low and 23% (31 cases, and 1 with no value). Over amorphous materials of all sorts, they were 1% high and 2% for 50 bond lengths, and 1% high and 13% for 53 coordination numbers. No formation energy or thermal conductivity was compared.", "properties": {"density": {"bar": "met", "least_change_taken_as_resolved": "12%"}, "Young's modulus": {"bar": "missed, with an error in a change of 21% (23% among films), against a bar of 11% and 64% for predicting no change", "least_change_taken_as_resolved": "26%"}, "refractive index": {"bar": "missed, with an error in a change of 4.1% among films, against a bar of 3.5% and 19% for predicting no change", "least_change_taken_as_resolved": "7%"}, "dielectric constant κ": {"bar": "missed, with an error in a change of 37% (45% among films), against a bar of 15% and 90% for predicting no change", "least_change_taken_as_resolved": "57%"}, "Tauc gap": {"bar": "missed, with an error in a change of 23%, against a bar of 9% and 39% for predicting no change", "least_change_taken_as_resolved": "26%"}, "mean bond length": {"bar": "missed, with an error in a change of 2.7% among films, against a bar of 2% and 22% for predicting no change", "least_change_taken_as_resolved": "4%"}, "mean coordination number": {"bar": "missed, with an error in a change of 13% (15% among films), against a bar of 10% and 69% for predicting no change", "least_change_taken_as_resolved": "17%"}}}, "atoms_in_the_cell": {"Al": 22, "Hf": 14, "O": 63, "Ti": 1}, "density_g_per_cm3": 5.971, "youngs_modulus_gpa": 145.533, "mean_coordination": 5.189, "mean_bond_length_angstrom": 1.949, "formation_energy_ev_per_atom": -3.407, "bulk_modulus_gpa": 110.902, "shear_modulus_gpa": 56.792, "failures": [], "structure_from_the_learned_potential": {"cubic_cell_side_angstrom": 10.526, "positions_angstrom": {"Al": [[2.651, 2.551, 3.792], [7.223, 0.142, 3.954], [0.137, 1.971, 6.296], [3.541, 7.522, 3.232], [4.512, 2.871, 1.453], [9.728, 9.529, 5.55], [7.713, 5.64, 10.442], [2.355, 6.292, 8.665], [4.062, 0.836, 9.9], [2.177, 3.027, 8.826], [0.524, 7.26, 3.624], [2.918, 0.235, 2.166], [2.891, 9.4, 7.752], [2.363, 5.021, 2.73], [10.428, 4.16, 4.164], [0.003, 1.595, 2.085], [8.127, 0.052, 0.893], [0.374, 9.163, 1.163], [5.213, 0.363, 6.325], [2.751, 3.609, 6.141], [7.241, 6.009, 7.382], [8.148, 6.113, 4.274]], "Hf": [[0.684, 0.457, 9.584], [8.952, 2.85, 10.087], [5.962, 8.81, 8.835], [5.475, 3.549, 8.555], [4.147, 6.378, 6.613], [4.434, 6.051, 0.208], [2.083, 10.436, 4.791], [6.51, 8.169, 1.538], [7.7, 3.163, 2.535], [0.086, 4.778, 7.654], [6.198, 8.133, 4.784], [5.931, 3.354, 4.974], [9.436, 7.829, 8.606], [0.48, 5.984, 0.249]], "O": [[3.532, 10.196, 6.282], [0.612, 2.559, 8.004], [9.735, 2.874, 3.081], [5.091, 8.381, 2.83], [9.891, 5.906, 4.073], [1.957, 2.08, 5.627], [4.48, 6.98, 4.737], [7.547, 4.475, 4.161], [1.712, 4.634, 9.281], [1.778, 10.187, 0.785], [0.137, 2.128, 0.403], [9.804, 4.537, 9.521], [6.81, 5.145, 8.99], [1.396, 10.221, 7.959], [2.097, 6.568, 3.732], [0.192, 0.464, 5.33], [4.159, 5.766, 8.637], [4.723, 3.95, 0.016], [5.784, 10.124, 4.86], [6.414, 6.199, 0.958], [0.306, 7.613, 1.888], [7.18, 10.033, 2.305], [3.063, 3.389, 2.247], [2.817, 7.664, 7.524], [5.823, 4.85, 6.618], [5.755, 2.055, 6.475], [3.539, 3.193, 7.71], [7.257, 9.416, 10.39], [2.165, 5.21, 6.733], [3.975, 3.646, 4.873], [9.057, 6.784, 10.501], [6.46, 10.326, 7.538], [0.511, 8.641, 4.712], [7.256, 1.86, 4.118], [3.596, 1.011, 3.81], [7.88, 1.777, 1.041], [8.921, 1.435, 6.637], [3.749, 6.059, 2.081], [2.406, 6.763, 10.402], [0.58, 6.668, 8.522], [5.075, 7.989, 10.489], [8.194, 9.464, 4.749], [7.415, 7.505, 8.455], [2.682, 9.222, 3.177], [7.385, 6.768, 5.708], [1.464, 1.205, 2.957], [5.707, 3.248, 2.687], [4.179, 1.07, 1.145], [4.093, 9.871, 8.948], [1.635, 4.039, 4.113], [0.865, 4.935, 1.77], [9.436, 9.111, 7.199], [5.403, 1.729, 9.302], [5.397, 7.902, 6.958], [10.217, 3.695, 5.872], [2.489, 1.576, 9.674], [7.4, 7.313, 3.239], [9.026, 5.884, 7.374], [9.046, 0.816, 9.345], [8.18, 4.243, 0.9], [9.772, 10.484, 1.686], [7.582, 2.821, 8.53], [10.389, 9.081, 9.992]], "Ti": [[7.826, 1.101, 7.893]]}}, "structure_relaxed_by_dft": {"cubic_cell_side_angstrom": 10.488, "positions_angstrom": {"Al": [[2.65, 2.567, 3.774], [7.214, 0.133, 3.882], [0.151, 1.997, 6.299], [3.529, 7.497, 3.21], [4.492, 2.874, 1.401], [9.648, 9.528, 5.626], [7.698, 5.577, 10.313], [2.335, 6.401, 8.656], [3.995, 0.753, 9.929], [2.186, 3.073, 8.866], [0.511, 7.241, 3.707], [2.951, 0.224, 2.228], [2.829, 9.391, 7.695], [2.34, 5.007, 2.714], [10.359, 4.142, 4.153], [0.029, 1.618, 2.072], [8.188, 0.042, 0.782], [0.441, 9.103, 1.213], [5.205, 0.397, 6.285], [2.772, 3.575, 6.162], [7.214, 5.925, 7.306], [8.107, 6.098, 4.232]], "Hf": [[0.743, 0.415, 9.637], [8.935, 2.823, 10.007], [5.868, 8.742, 8.769], [5.565, 3.321, 8.442], [4.092, 6.347, 6.557], [4.417, 6.028, 0.188], [2.064, 10.439, 4.821], [6.508, 8.144, 1.495], [7.675, 3.147, 2.485], [0.119, 4.816, 7.61], [6.15, 8.118, 4.755], [5.889, 3.359, 4.886], [9.319, 7.799, 8.614], [0.472, 6.015, 0.252]], "O": [[3.524, 10.204, 6.274], [0.629, 2.629, 7.988], [9.687, 2.861, 3.067], [5.077, 8.383, 2.8], [9.845, 5.879, 4.07], [1.949, 2.078, 5.631], [4.462, 6.941, 4.689], [7.525, 4.458, 4.123], [1.716, 4.709, 9.249], [1.859, 10.116, 0.821], [0.186, 2.158, 0.398], [9.741, 4.559, 9.451], [6.894, 4.921, 8.863], [1.333, 10.216, 7.908], [2.084, 6.54, 3.733], [0.17, 0.475, 5.338], [4.141, 5.941, 8.612], [4.695, 3.936, 10.445], [5.776, 10.114, 4.824], [6.392, 6.166, 0.836], [0.265, 7.585, 1.97], [7.23, 9.983, 2.224], [3.056, 3.386, 2.219], [2.739, 7.676, 7.406], [5.784, 4.852, 6.553], [5.619, 2.113, 6.435], [3.54, 3.22, 7.733], [7.299, 9.354, 10.234], [2.163, 5.19, 6.688], [3.926, 3.667, 4.833], [8.985, 6.793, 10.43], [6.398, 10.319, 7.534], [0.461, 8.552, 4.886], [7.208, 1.848, 4.078], [3.598, 1.025, 3.839], [7.902, 1.758, 1.027], [8.909, 1.459, 6.608], [3.731, 6.039, 2.064], [2.362, 6.835, 10.396], [0.557, 6.725, 8.472], [5.043, 8.011, 0.005], [8.167, 9.43, 4.732], [7.287, 7.368, 8.436], [2.644, 9.179, 3.231], [7.352, 6.745, 5.666], [1.47, 1.205, 2.973], [5.676, 3.26, 2.654], [4.171, 1.057, 1.188], [3.997, 9.779, 8.938], [1.59, 4.009, 4.065], [0.864, 4.92, 1.726], [9.127, 9.35, 7.342], [5.322, 1.63, 9.332], [5.34, 7.932, 6.861], [10.159, 3.704, 5.862], [2.481, 1.584, 9.666], [7.358, 7.269, 3.184], [9.018, 5.961, 7.323], [9.14, 0.706, 9.469], [8.172, 4.226, 0.865], [9.813, 10.457, 1.653], [7.566, 2.464, 8.546], [10.442, 8.955, 9.996]], "Ti": [[8.061, 0.711, 7.876]]}}, "run_times": ["melt and quench on the learned potential PET-MAD-S 1.6 (with VASP's single points, to correct its pressure), 6 runs (100 to 103 atoms): 8,754 to 9,205 s each on 4 vCPUs (AMD EPYC).", "r²SCAN+rVV10 relaxation in VASP, 6 runs (100 to 103 atoms): 308 to 784 s each on 16 vCPUs (AMD EPYC).", "r²SCAN response to a field in VASP, 4 runs (103 atoms): 957 to 1,699 s each on 16 vCPUs (AMD EPYC, Intel Xeon).", "r²SCAN+rVV10 force constants in VASP, 4 runs (103 atoms): 577 to 1,059 s each on 16 vCPUs (AMD EPYC).", "r²SCAN+rVV10 elastic constants in VASP, 5 runs (100 to 103 atoms): 884 to 3,649 s each on 16 vCPUs (AMD EPYC, Intel Xeon).", "HSE06 levels in VASP, 4 runs (103 atoms): 166 to 227 s each on 16 vCPUs (AMD EPYC).", "r²SCAN optical spectrum in VASP, 4 runs (103 atoms): 490 to 786 s each on 16 vCPUs (AMD EPYC, Intel Xeon).", "r²SCAN+rVV10 elastic constants in VASP, with no result: 1,316 s on 16 vCPUs (AMD EPYC)."]}